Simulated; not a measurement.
{"formula": "CaAu", "space_group": "Pnma", "property": "Bader charges", "method": {"name": "r²SCAN, with Bader's analysis of the density", "program": "our DFT code", "known_error": "In our tests on over 100 crystals, our DFT code's and VASP's mean charges of an element differed by 0.01 e in the median, and by about 0.3 e at most, in perchlorates, where our DFT code's match a calculation with all the electrons."}, "notes": ["A Bader charge is not an oxidation state: in a salt it's usually smaller, and in an alloy it also counts how the atoms share the space.", "Our own script averages the atoms' charges, and gives any maximum of the density on a bond between two like atoms of a non-metal or metalloid to those atoms.", "Electrons between the atoms, as in an electride, count as an atom's unless the density has a maximum there.", "The values leave out spin–orbit coupling."], "values": {"mean_charges_e": {"Ca": 1.4, "Au": -1.4}, "mean_basin_volumes_Å3": {"Ca": 14.7, "Au": 35.5}}, "structure": {"cell": {"a": 7.487, "b": 4.578, "c": 5.859}, "sites": [["Ca", "4c", 0.1808, 0.25, 0.1366], ["Au", "4c", 0.0403, 0.25, 0.6429]], "relaxed_in": "r²SCAN", "starting_structure": "a calculated one from the Alexandria database"}, "ground_state": {"method": "r²SCAN", "program": "our DFT code", "energy_above_hull_meV_per_atom": 0, "magnetic_order": "none"}, "run_times": {"this_property": ["Our DFT code, r²SCAN single point with Bader charges (8 atoms, 480 k-points): 42 s on 4 vCPUs (Intel Xeon)."]}}